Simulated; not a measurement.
{"formula": "LiHF2", "space_group": "R-3m", "property": "relaxed structure and formation energy", "method": {"name": "r²SCAN", "program": "dft", "known_error": "On oxides and halides in our tests, it missed measured formation enthalpies by 0.07 eV per atom and volumes by 1% on average. Its competing phases and elements may have used any of our builds. Put on one zero, their energies agreed within 0.13 meV per atom in nine of ten, but about one magnetic run in fifty ended in another state."}, "notes": ["A learned potential took the relaxation's first steps, and DFT finished it. No distortion of lower symmetry was looked for, except any that an order of spins or orbitals brings, so the crystal may be unstable against one.", "The hull is built from a list of measured and predicted phases of these elements, in the same method. Most of those were relaxed by a learned potential and then loosely by DFT, which in a few left the potential's cell as it was.", "The formation energy leaves out zero-point energy, which matters with so much hydrogen.", "The formation energy is relative to bcc Li, H₂ molecules and F₂ molecules.", "The gap of a halide in r²SCAN is typically 25 to 35% too narrow, by our tests."], "values": {"formation_energy_eV_per_atom": -2.459, "energy_above_hull_meV_per_atom": 0, "cohesive_energy_eV_per_atom": 3.88, "band_gap_eV": 9.16, "gap_is_direct": false, "least_direct_gap_eV": 9.33, "density_g_per_cm3": 2.3, "volume_Å3_per_atom": 8.28, "magnetic_order": "none", "dimensions_of_bonding": 3, "is_polar": false, "nearest_neighbours_Å": {"H–F": 1.13, "Li–F": 2.01}, "neighbours": {"Li": "6 F at 2.01 Å [LiF₆ octahedron, angles 85 to 95°]", "H": "2 F at 1.13 Å (180° apart)", "F": "1 H at 1.13 Å and 3 Li at 2.01 Å"}, "shortest_distances_of_other_pairs_Å": {"Li–Li": 2.96}, "lowest_mixture_of_other_formulas": [{"formula": "LiH2F3", "space_group": "Pnma", "share_of_atoms": 0.75, "formation_energy_eV_per_atom": -2.196, "structure_is_by_analogy": true}, {"formula": "LiF", "space_group": "Fm-3m", "share_of_atoms": 0.25, "formation_energy_eV_per_atom": -3.171, "structure_is_from": "the Materials Project"}], "energy_above_that_mixture_meV_per_atom": -19}, "measured": ["The measured enthalpy of formation is −2.442 eV per atom, at 298 K, taken here to be of the form with space group R-3m (assessed by Wagman et al., NBS Technical Note 270-8, 1981).", "The measured heat capacity is 17.54 J/(K·mol of atoms), at 298 K (assessed by Wagman et al., NBS Technical Note 270-8, 1981).", "The measured standard entropy is 17.78 J/(K·mol of atoms), at 298 K (assessed by Wagman et al., NBS Technical Note 270-8, 1981).", "A measured enthalpy of formation is usually for about 298 K, and from the elements in their standard states. It includes zero-point motion and the heat that the compound and its elements take up from 0 K, which a calculated formation energy leaves out.", "Measured: density 2.22 g/cm³.", "Measured: formation enthalpy -942.5 kJ/mol (298.15 K, National Bureau of Standards evaluation of thermochemical data).", "Measured: formation enthalpy -945.3 kJ/mol (298 K).", "Measured: formation enthalpy -225.22 kcal/mol (298 K)."], "structure": {"cell": {"a": 2.959, "c": 13.106}, "sites": [["Li", "3a", 0, 0, 0], ["H", "3b", 0, 0, 0.5], ["F", "6c", 0, 0, 0.4134]], "relaxed_in": "r²SCAN", "before_relaxation": {"source": "a calculated one from the Materials Project", "space_group": "R-3m", "cell": {"a": 2.934, "c": 13.1}, "sites": [["Li", "3a", 0, 0, 0], ["H", "3b", 0, 0, 0.5], ["F", "6c", 0, 0, 0.4133]]}}, "notes_on_the_results": {"notes": ["Through its 6 F, Li shares edges with 6 Li.", "Learned potentials relaxed some other structures of this formula and put them higher, and DFT didn't calculate them. The nearest is in space group I4/mcm, and is estimated to lie about 110 meV per atom higher.", "The relaxed crystal is itself among the listed phases, one from the Materials Project, and the Materials Project or the COD lists a sample in its space group.", "No moments survive from a start with parallel spins.", "The band gap is indirect, from the zone-boundary point k = (0, 0, 1.5) to Γ. The least direct gap lies at Γ. Here k is in the reciprocal axes of the conventional cell."]}, "run_times": {"relaxation_and_ground_state": ["r²SCAN single point, 2 runs (4 atoms): 4 s (1,323 k-points) and 5 s (256 k-points, spin-polarised) on 4 vCPUs (AMD EPYC).", "r²SCAN relaxation (4 atoms, 256 k-points, 8 steps): 4 s on 4 vCPUs (AMD EPYC).", "r²SCAN single point with band energies, 2 runs (4 atoms, 256 k-points): 4 s (bands at 6 k-points) and 5 s (bands at 169 k-points) on 4 vCPUs (AMD EPYC).", "Together these used 88 vCPU-seconds."]}}